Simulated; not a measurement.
{"formula": "Mg2SiSe4", "space_group": "Pnma", "property": "point defect", "of": {"defect": "Mg on Si's site"}, "method": {"name": "HSE06 supercell at one k-point, with the atoms held where r²SCAN left them after a search in PBEsol, and corrected for its size", "program": "VASP 6.6.1, with our DFT code for the band gap and the permittivities, and pydefect 0.10.1 for the correction", "known_error": "This sort of defect wasn't checked systematically, but donors' levels deeper than 0.1 eV were 0.3 eV from measured ones on average, and anion vacancies' 0.5 eV; it binds localised holes less deeply than our study in r²SCAN, by up to 2 eV in the widest gaps."}, "notes": ["Charges from +4 to −2 were calculated, in a supercell of 56 atoms whose images lie 10.0 Å apart. There, at one mean-value k-point, away from Γ, VASP relaxed 23 defect structures with PBEsol, and then, with r²SCAN, the best at each charge that the defect held. A relaxation stops, often at its first step in the second functional, once it is predicted to gain under 4 meV more in the first or 8 meV in the second, and that gain is counted. One that runs out of steps may have up to 50 meV left. The size correction (after Kumagai and Oba) uses a static permittivity of 9.4 to 10.7 by axis.", "The remaining notes are on the crystal's structure and ground state.", "The gap in r²SCAN is typically 20 to 30% too narrow, by our tests."], "caution": "Some of these results are doubtful; see the notes after them.", "structure": {"cell": {"a": 13.405, "b": 7.831, "c": 6.254}, "sites": [["Mg", "4a", 0, 0, 0], ["Mg", "4c", 0.2318, 0.25, 0.4939], ["Si", "4c", 0.4111, 0.25, 0.9045], ["Se", "4c", 0.0677, 0.25, 0.7431], ["Se", "4c", 0.4076, 0.25, 0.2646], ["Se", "8d", 0.1673, 0.5212, 0.2491]], "relaxed_in": "r²SCAN", "starting_structure": "a calculated one from the Materials Project"}, "values": {"host_band_gap_eV": 3.07, "stable_charges": [2, 0, -2], "transition_levels": [{"charges": "+2/0", "above_valence_band_eV": 0.7, "below_conduction_band_eV": 2.37}, {"charges": "0/-2", "above_valence_band_eV": 0.92, "below_conduction_band_eV": 2.15}]}, "ground_state": {"method": "r²SCAN", "program": "our DFT code", "energy_above_hull_meV_per_atom": 0, "magnetic_order": "none"}, "notes_on_the_results": {"notes": ["VASP then ran HSE06 on five of the defect's structures and on the perfect cell, with the atoms held. Those are the states that were stable in r²SCAN or might become so, and the hybrid hasn't tested any other charge. The valence-band top is the perfect cell's highest level, moved by r²SCAN's step from its k-point to the true top, and the gap of 3.1 eV is HSE06's by our DFT code.", "As the Fermi level rises through the gap, the defect's charge goes from +2 to 0, then −2. (+2/0) lies 0.70 eV above the valence-band top and 2.37 eV below the conduction-band bottom. It takes more than one electron at once (negative U), and there the charge +1 lies 0.32 eV higher. (0/−2) lies 0.92 eV above the valence-band top and 2.15 eV below the conduction-band bottom. It takes more than one electron at once (negative U), and there the charge −1 lies 0.20 eV higher.", "Counting from the valence-band top, the study from r²SCAN's energies, in the same gap, has (+2/0) at 0.65 eV; (0/−1) unsettled at 0.67 eV; (−1/−2) at 1.03 eV. That study's energy at a charge of −1 isn't plain r²SCAN's, whose self-interaction tends to spread a carrier. The trapped hole's energy is taken from its orbital, as calculated in the same structure without that carrier.", "At a charge of −2, it has 4 Se at 2.44 to 2.54 Å, where Si had 4 Se at 2.25 to 2.29 Å. At a charge of 0, it has 4 Se at 2.50 to 2.79 Å, where Si had 4 Se at 2.25 to 2.29 Å (of which 1 Se is now 3.58 Å away), and lies 1.6 Å off the site, and one Se atom has moved 0.9 Å off its site. At a charge of +2, it has 6 Se at 2.46 to 2.93 Å and 1 Si at 2.87 Å, where Si had 4 Se at 2.25 to 2.29 Å (of which 1 Se is now 4.29 Å away), and lies 2.0 Å off the site, and one Se atom has moved 2.0 Å off its site.", "With self-interaction taken out, the study in r²SCAN traps a hole 1.03 eV from the valence-band top, at a charge of −1. Methods can differ by half an eV or more on such a carrier, even on one structure.", "At a charge of +2 it has moved so far that it is really an interstitial beside a vacancy. This Mg has no valence electron left to give once the defect's charge is −2, so at 0 and +2 the further holes are on the host's atoms, some of which may have formed a new bond. Only the nearest neighbours are listed, so longer bonds may be left out.", "HSE06 often makes so wide a gap too narrow, by a few tenths of an eV or, in the widest, by over 2 eV, so levels may lie further from one edge or both than is given, and one just inside the true gap may be missed."]}, "run_times": {"this_property": ["Our DFT code, r²SCAN single point (28 atoms, 18 k-points): 23 s on 4 vCPUs (AMD EPYC).", "Our DFT code, HSE06 single point (28 atoms, 18 k-points): 1.9 min on 32 vCPUs (AMD EPYC).", "Our DFT code, r²SCAN single point with band energies (28 atoms, 32 k-points, bands at 4 k-points): 14 s on 16 vCPUs (AMD EPYC).", "Our DFT code, r²SCAN DFPT Γ-point phonons, permittivity and Born charges with their ground state (28 atoms, 24 k-points, further k-points of its own for the field's response): 3.7 min on 16 vCPUs (AMD EPYC).", "pydefect, finite-size charge corrections, 36 runs: 2 to 5 s each on 4 vCPUs, summing to 95 s.", "Its runs, timed or not, include those on the perfect crystal, and the semilocal search for the defect's structures."]}}